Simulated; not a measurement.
{"formula": "TaNbRhIr", "space_group": "I-4m2", "property": "plasma frequency and Fermi velocity", "method": {"name": "r²SCAN", "program": "The DFT code and BoltzTraP2 26.3.1", "known_error": "In our tests on 28 metals, its plasma frequencies missed the measured ones by 13% in the median and were mostly too high, most of all in the magnets Fe and FeSn, at 1.7 and 2.6 times the measured."}, "notes": ["BoltzTraP2 interpolated the bands from 725 irreducible k-points. The sums over the Fermi surface are at 300 K, without spin–orbit coupling. The plasma frequency is Drude's, unscreened. All electrons are taken to have one mean free path λ, which isn't calculated. Correlations that make electrons heavier are left out."], "values": {"plasma_frequency_eV": 6.87, "rms_fermi_velocity_1e5_m_per_s": 6.48, "resistivity_times_mean_free_path_1e-16_ohm_m2": 7.18, "lowest_plasma_frequency_eV": 5.61, "highest_plasma_frequency_eV": 7.42, "resistivity_times_mean_free_path_along_best_axis_1e-16_ohm_m2": 6.21, "resistivity_times_mean_free_path_along_worst_axis_1e-16_ohm_m2": 10.4}, "structure": {"cell": {"a": 4.049, "c": 7.672}, "sites": [["Ta", "2a", 0, 0, 0], ["Nb", "2b", 0, 0, 0.5], ["Rh", "2c", 0, 0.5, 0.25], ["Ir", "2d", 0, 0.5, 0.75]], "relaxed_in": "r²SCAN", "starting_structure": "a calculated one from the Alexandria database"}, "ground_state": {"method": "r²SCAN", "program": "dft", "energy_above_hull_meV_per_atom": 39, "magnetic_order": "none"}, "notes_on_the_results": {"notes": ["The plasma frequency is 7.42 eV in the ab plane and 5.61 along c, with a root mean square of 6.87. On their own k-mesh, these sums have 0.68 states per eV and atom at the Fermi level.", "The resistivity times λ is 6.21 × 10⁻¹⁶ Ω m² in the ab plane and 10.4 along c, with a harmonic mean of 7.18."]}, "run_times": {"this_property": ["r²SCAN single point with band energies, 5 runs (4 atoms, 800 k-points): from 10 s (bands at 114 k-points) to 28 s (bands at 725 k-points) on 4 vCPUs, summing to 1.8 min.", "BoltzTraP2, band interpolation and Boltzmann transport, 3 runs (4 atoms, 5 bands): from 13 s (114 irreducible k-points) to 19 s (725 irreducible k-points) on 4 vCPUs (AMD EPYC), summing to 46 s.", "Together these used 10 vCPU-minutes."]}}